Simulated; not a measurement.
{"formula": "CsEuSiS4", "space_group": "P2_12_12_1", "property": "electric field gradients and quadrupole couplings", "method": {"name": "r²SCAN+rVV10", "program": "dft", "known_error": "In our tests on 74 crystals, none a known magnet or with a U, 83 quadrupole couplings lay typically 10% from the measured ones, but small ones can be far off, and in four salts with nearly degenerate d orbitals Fe's Mössbauer splittings were mostly 1.6 to 3 times too large."}, "notes": ["The gradients are for atoms at rest. Vzz is the tensor's principal value of largest size. A coupling is the size of eQVzz/h, for the isotope's tabulated quadrupole moment Q (Stone, IAEA, INDC(NDS)-0833, 2021). A site's number counts its element's sites in the structure's order.", "Spin–orbit coupling is left out, which can move the gradients at and beside Eu. In our tests it moved some heavy elements' by next to nothing, and Bi's in Bi₂Se₃ by over half.", "The gradients are those of the magnetic state, whose order, uneven filling of the orbitals or slight distortion can give a site a gradient or an asymmetry that the structure's symmetry forbids. Where it makes a site's atoms differ, the largest is given. An NQR line leaves out the hyperfine field of that order, which would split it.", "The remaining notes are on the crystal's structure and ground state.", "r²SCAN puts Eu's filled 4f levels too high, which narrows the gap of a compound of divalent Eu or closes it, and its volume can be 5% too small. It also binds trivalent Eu too weakly, by about 0.6 eV for each Eu atom beyond its usual error, in our test against measurement.", "Beside the open 4f shell of trivalent Ce, Eu or Yb, the gap in r²SCAN+rVV10 usually opens at the 4f levels, and was 4 to 8 times too narrow in our tests on five oxides.", "r²SCAN+rVV10 can choose the wrong magnetic order, or give one to a crystal that really has none."], "caution": "Some of these results are doubtful; see the notes after them.", "structure": {"cell": {"a": 6.466, "b": 6.761, "c": 17.56}, "sites": [["Cs", "4a", -0.0094, 0.0098, 0.0324], ["Eu", "4a", 0.2118, 0.529, 0.7254], ["Si", "4a", 0.2152, 0.0192, 0.3357], ["S", "4a", 0.0432, 0.5169, 0.0915], ["S", "4a", 0.0674, 0.7514, 0.8569], ["S", "4a", 0.1116, 0.2467, 0.8468], ["S", "4a", 0.113, 0.0689, 0.2223]], "relaxed_in": "r²SCAN+rVV10", "starting_structure": "a measured one from the Crystallography Open Database"}, "values": {"sites": {"Cs": {"Vzz_1e21_V_per_m2": 6.5, "asymmetry": 0.34, "isotope": "133Cs", "quadrupole_coupling_size_MHz": 0.539, "highest_NQR_line_MHz": 0.114}, "Eu": {"Vzz_1e21_V_per_m2": null}, "Si": {"Vzz_1e21_V_per_m2": -0.92, "asymmetry": 0.49}, "S1": {"Vzz_1e21_V_per_m2": 9.17, "asymmetry": 0.3, "Vzz_axis": "towards a neighbouring Si", "isotope": "33S", "quadrupole_coupling_size_MHz": 15.4, "highest_NQR_line_MHz": 7.8}, "S2": {"Vzz_1e21_V_per_m2": 8.1, "asymmetry": 0.15, "Vzz_axis": "towards a neighbouring Si", "isotope": "33S", "quadrupole_coupling_size_MHz": 13.6, "highest_NQR_line_MHz": 6.82}, "S3": {"Vzz_1e21_V_per_m2": 8.11, "asymmetry": 0.28, "Vzz_axis": "towards a neighbouring Si", "isotope": "33S", "quadrupole_coupling_size_MHz": 13.6, "highest_NQR_line_MHz": 6.89}, "S4": {"Vzz_1e21_V_per_m2": 7.58, "asymmetry": 0.28, "Vzz_axis": "towards a neighbouring Si", "isotope": "33S", "quadrupole_coupling_size_MHz": 12.7, "highest_NQR_line_MHz": 6.45}}}, "ground_state": {"method": "r²SCAN+rVV10", "program": "dft", "energy_above_hull_meV_per_atom": 0, "magnetic_order": "ferromagnetic", "kind_of_order_is_decided_in_this_method": false}, "notes_on_the_results": {"notes": ["In 10²¹ V/m², Vzz comes out as −3.75 (asymmetry 0.84) at Eu. That isn't given as a value, since the f shell isn't half full, and this calculation can't be relied on for which of its orbitals are filled.", "By Löwdin's projections, S1's p orbital along the axis of Vzz holds 1.36 electrons, and the two across it 1.65 each on average; S2's p orbital along the axis of Vzz holds 1.38 electrons, and the two across it 1.63 each on average; S3's p orbital along the axis of Vzz holds 1.37 electrons, and the two across it 1.63 each on average. These counts move charge from anions to cations, so they compare only between sites with like neighbours, and to about 0.03 electron. In our tests such counts followed large changes of a gradient, but not always those of about 10%.", "Where the asymmetry is near 1, Vzz's sign and axis say little.", "The remaining notes are on the crystal's structure and ground state.", "Learned potentials relaxed some other structures of this formula and put them higher, and DFT didn't calculate them, so one may still be lower.", "Its Eu has a moment of about 6 μB, which marks it as trivalent, or nearly so. The real trivalent ion has no moment in its ground state, since its orbital moment, which is left out here, cancels its spin. r²SCAN+rVV10 also puts its one empty majority-spin 4f level at or just above the Fermi level, which closes any real gap or makes it far too narrow.", "The magnetic order is undecided, since the lowest states are too close to rank with confidence."]}, "run_times": {"this_property": ["r²SCAN+rVV10 single point with electric field gradients (28 atoms, 64 k-points, spin-polarised): 2.7 min on 16 vCPUs (AMD EPYC).", "r²SCAN+rVV10 single point (28 atoms, 64 k-points, spin-polarised): 3.0 min on 16 vCPUs (AMD EPYC).", "Together these used 91 vCPU-minutes."]}}